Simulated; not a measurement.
{"formula": "C18H10Cl2O2S2", "space_group": "P-1", "property": "orbital make-up of the electronic states", "method": {"name": "r²SCAN+rVV10, with Löwdin's projections of the states", "program": "our DFT code", "known_error": "In our tests on 61 crystals, our DFT code and VASP agreed within 0.05 eV on a centre and 1 point on a share nine times in ten, but another choice of orbitals often changes a share by 10 to 60% of itself, and typically moves a centre by 0.1 eV, or by 0.3 for an early metal's d and 0.7 for a metal's p."}, "notes": ["Our DFT code projects the states on free atoms' orbitals, made orthogonal by Löwdin's method, and our own script averages over energy, so counts and shares are approximate.", "A shell's centre is the mean energy of the middle 80% of its filled states, over all its element's atoms, and its marks are the means around their 10% and 90% points. Its count includes its share of the bonds, so a formally empty shell has one too.", "What a shell has below the lowest energy that is counted, as in the 2s bands of N, O and F, is left out, so its count can be short.", "Energies are from the valence-band top, and states are counted down to −12 eV. A shell may have gaps between its marks, so its centre is a mean and needn't be a level. Weight in a distant band can pull a mark far out, and the centre too.", "The shares of the highest filled and the lowest empty state are means over any states that are degenerate with them. Those within 0.3 eV can differ, since a flatter band nearby can outweigh that state.", "The rest of the states lies in shells that aren't named, such as most elements' outer s, or in no orbital, as between the atoms."], "caution": "The crystal's structure or ground state is in some doubt; see the notes after the results.", "structure": {"cell": {"a": 3.798, "b": 8.729, "c": 11.168, "alpha": 95.39, "beta": 91.88, "gamma": 90.37}, "sites": [["C", "2i", 0.0189, 0.1292, 0.2558], ["C", "2i", 0.0512, 0.9855, 0.3176], ["C", "2i", 0.0766, 0.5948, 0.8589], ["C", "2i", 0.0906, 0.4072, 0.2533], ["C", "2i", 0.1403, 0.2724, 0.3105], ["C", "2i", 0.1407, 0.8737, 0.8586], ["C", "2i", 0.1843, 0.7378, 0.9131], ["C", "2i", 0.3315, 0.3024, 0.4258], ["C", "2i", 0.411, 0.4699, 0.4495], ["H", "2i", 0.0632, 0.1124, 0.7384], ["H", "2i", 0.0845, 0.0026, 0.5973], ["H", "2i", 0.1223, 0.4909, 0.9026], ["H", "2i", 0.2353, 0.9815, 0.9046], ["H", "2i", 0.3247, 0.9605, 0.341], ["O", "2i", 0.4273, 0.2102, 0.4962], ["S", "2i", 0.2575, 0.576, 0.3352], ["Cl", "2i", 0.3783, 0.7472, 0.0567]], "relaxed_in": "r²SCAN+rVV10", "starting_structure": "a measured one from the Crystallography Open Database"}, "values": {"filled_shells": {"C 2p": {"electrons_per_atom": 2.6, "centre_eV": -5.2, "lower_mark_eV": -9.3, "upper_mark_eV": -1.4}, "H 1s": {"electrons_per_atom": 0.7, "centre_eV": -5.45, "lower_mark_eV": -9.4, "upper_mark_eV": -3.2}, "O 2p": {"electrons_per_atom": 4.5, "centre_eV": -3.71, "lower_mark_eV": -6.9, "upper_mark_eV": -0.9}, "S 3p": {"electrons_per_atom": 3.8, "centre_eV": -3.57, "lower_mark_eV": -7.1, "upper_mark_eV": -0.3}, "Cl 3p": {"electrons_per_atom": 5.0, "centre_eV": -3.88, "lower_mark_eV": -7.1, "upper_mark_eV": -2.1}}, "shares_within_0.3_eV_of_the_valence_band_top_percent": {"S 3p": 50, "C 2p": 39, "O 2p": 9, "H 1s": 1, "Cl 3p": 1, "the rest": 1}, "shares_within_0.3_eV_of_the_conduction_band_bottom_percent": {"C 2p": 66, "O 2p": 24, "S 3p": 4, "Cl 3p": 2, "H 1s": 1, "the rest": 3}, "shares_of_the_highest_filled_state_percent": {"S 3p": 48, "C 2p": 40, "O 2p": 10, "H 1s": 1, "the rest": 1}, "shares_of_the_lowest_empty_state_percent": {"C 2p": 62, "O 2p": 24, "S 3p": 8, "Cl 3p": 1, "H 1s": 1, "the rest": 3}}, "ground_state": {"method": "r²SCAN+rVV10", "program": "our DFT code", "energy_above_hull_meV_per_atom": 218, "magnetic_order": "none"}, "notes_on_the_results": {"notes": ["The remaining notes are on the crystal's structure and ground state.", "In our tests on crystals of molecules, so narrow a gap in r²SCAN+rVV10 was typically 25 to 40% narrower than HSE06's, which may itself be too narrow."]}, "run_times": {"this_property": ["Our DFT code, r²SCAN+rVV10 single point with density of states (34 atoms, 63 k-points, 525-point k-mesh for the density of states): 58 s on 16 vCPUs (AMD EPYC)."]}}